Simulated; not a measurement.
{"material": "amorphous In₇₂Si₂₂Ge₆ oxide", "nominal_atomic_percent": {"Ge": 2.27, "In": 27.27, "O": 62.12, "Si": 8.33}, "how_its_cells_were_made": "The learned potential PET-MAD-S 1.6 cooled 6 melts of about 102 atoms (starting temperature 3400 to 4400 K) at 74 to 96 K/ps, with its pressure corrected to DFT's, to 45% of their starting temperature, and then to 300 K in a few ps. VASP, in r²SCAN+rVV10 without spin, then relaxed each glass's atoms and volume at 0 K. Springs kept the hot anions from pairing. So fast a quench leaves more disorder than a real glass has, and the composition may really crystallise or unmix.", "cells": 6, "density": {"method": "The volume that VASP's r²SCAN+rVV10 gave after the learned potential's quench.", "known_error": "It was 4% from the measured density (root mean square) in 45 oxide glasses and dense films.", "g_per_cm3": 5.73}, "thermal_conductivity": {"method": "Calculated by the harmonic theory of Allen and Feldman, in r²SCAN+rVV10 without spin, by our plane-wave PAW DFT code. That relaxed each cell's atoms again at its volume, to 0.003 eV/Å, and found its force constants by perturbation theory, at 500 eV and Γ. They were interpolated to 4×4×4 wavevectors, with the long-ranged forces of the Born charges. A mode's diffusivity sums its couplings to the others by the heat flux, and we gave that sum's delta function a Gaussian's standard deviation of 1 to 1.1 meV, which is four spacings of the lower half of the modes. The modes have Bose–Einstein statistics, and the structure is frozen at every temperature. Anharmonicity, the long free paths of sound waves, any electrons' heat and a film's interfaces are left out.", "known_error": "It usually reads low, and it failed its check on films. For about 55 bulk oxide glasses at room temperature, it gave a median 0.8 of the measured value, and 0.65 to 1.1 for eight in ten. About a quarter of those were measured as diffusivities, which we multiplied by our own heat capacities. For 19 oxide and nitride films the median was 0.8 too, but that range was 0.5 to 1.6, and it predicted the changes between one laboratory's films no better than assuming none. In–Zn and In–Ga–Zn oxides read 0.45 to 0.75, and no oxide of Hf or Zr could be checked. Other temperatures are nearly unchecked, and the cold values can be much lower still, as Si₃N₄'s was at 100 K.", "numerical_tests": "In tests on three to fourteen oxide cells each, other k-points, a higher cutoff or HSE06 moved the value at 300 K by under 2%. Twice the atoms moved Al₂O₃'s by 2%, and SiO₂'s by −1 ± 8%. VASP's force constants, with our own sum, agreed within 3% in two cells.", "at_300_k_w_per_m_k": 0.666, "its_standard_error_over_the_cells": 0.02, "by_cell_at_300_k_w_per_m_k": {"1": 0.676, "2": 0.654, "3": 0.643, "4": 0.685, "5": 0.614, "6": 0.725}, "thermal_diffusivity_at_300_k_mm2_per_s": 0.286, "by_temperature_w_per_m_k": {"100 K": 0.393, "150 K": 0.507, "200 K": 0.581, "250 K": 0.631, "300 K": 0.666, "400 K": 0.71, "500 K": 0.734, "600 K": 0.749}}, "minimum_thermal_conductivity": {"method": "Cahill and Pohl's formula, for comparison, with the speeds of sound from Voigt's averages of VASP's r²SCAN+rVV10 elastic constants. For those a learned potential proposed how the ions follow a strain.", "known_error": "For about 75 oxides and nitrides, the value at 300 K was a median 1.0 times the measured one, and 0.7 to 1.6 for eight in ten. Such cells' Young's moduli average about a fifth under the measured ones, so the speeds are probably a tenth low.", "longitudinal_and_transverse_speeds_km_per_s": [4.96, 2.51], "at_300_k_w_per_m_k": 0.9, "at_high_temperature_w_per_m_k": 1.0}, "thermodynamics": {"method": "Our harmonic sums over the same r²SCAN+rVV10 modes of our DFT code, at constant volume.", "known_error": "They weren't checked against measurements. They leave out anharmonicity, expansion, the glass transition and the configurational entropy.", "heat_capacity_j_per_g_k": {"100 K": 0.179, "150 K": 0.26, "200 K": 0.323, "250 K": 0.37, "300 K": 0.406, "400 K": 0.455, "500 K": 0.484, "600 K": 0.502}, "vibrational_entropy_at_300_k_j_per_k_and_mole_of_atoms": 20.2, "zero_point_energy_mev_per_atom": 72.1}, "vibrations": {"method": "Our sums over the same harmonic r²SCAN+rVV10 modes and Allen–Feldman diffusivities of our DFT code, with the cells pooled. A participation ratio is 1 where all atoms share a mode's energy equally.", "known_error": "They weren't checked against measurements. In four cells of various glasses, VASP's wavenumbers agreed within about 5 cm⁻¹ (root mean square). So small a cell describes the lowest band poorly, and overstates a localised mode's participation ratio.", "columns": ["per cent of the modes", "their mean diffusivity in mm²/s", "per cent of the conductivity at 300 K", "their mean participation ratio at Γ", "per cent of the infrared intensity at Γ, by the Born charges of every cell"], "by_wavenumber_per_cm": {"0 to 100": [10.4, 0.536, 26.3, 0.24, 1.2], "100 to 200": [20.0, 0.371, 33.8, 0.34, 6.3], "200 to 300": [15.5, 0.241, 15.8, 0.37, 10.5], "300 to 400": [11.6, 0.189, 8.3, 0.3, 11.2], "400 to 500": [12.1, 0.201, 7.9, 0.27, 17.3], "500 to 600": [11.1, 0.175, 5.4, 0.23, 12.2], "600 to 700": [6.0, 0.09, 1.3, 0.1, 6.5], "700 to 800": [2.7, 0.042, 0.2, 0.05, 5.0], "800 to 900": [4.6, 0.059, 0.4, 0.07, 10.5], "900 to 1000": [4.4, 0.121, 0.6, 0.09, 14.3], "1000 to 1100": [1.5, 0.092, 0.1, 0.05, 4.2], "1100 to 1200": [0.2, 0.018, 0.0, 0.02, 0.7]}}, "dielectric_response": {"method": "Perturbation theory in r²SCAN+rVV10 by our DFT code, on a shifted 2×2×2 mesh, with the ions' part from the harmonic modes at Γ. One soft mode can dominate that part in a cell, so these are medians over every cell.", "known_error": "These weren't themselves checked against measurements. In 356 oxide cells both constants were a median 2% above those of a method in VASP, whose static constant erred by about 25% against measured oxides. That one was 1.6 to 1.8 times too high for five of nine films with much La or Zr, and only 0.4 to 0.6 of the four highest measured constants, those of Nb₂O₅, SrTa₂O₆, LaLuO₃ and a bismuth borate.", "electronic_dielectric_constant": 3.79, "static_dielectric_constant": 12.4, "mean_born_charges_e": {"Ge": 3.33, "In": 3.25, "O": -1.98, "Si": 3.23}}, "run_times": ["r²SCAN+rVV10 relaxation, perturbation theory with a field and Allen–Feldman sums in our DFT code, 6 runs (98 to 103 atoms): 554 to 680 s each on 16 vCPUs (AMD EPYC)."]}